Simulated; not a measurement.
{"formula": "LaScO3", "space_group": "Pnma", "property": "relaxed structure and ground state", "method": {"name": "r²SCAN+D3", "program": "dft", "in_general": "The crystal is relaxed with density functional theory in a plane-wave PAW code, using r²SCAN+D3, with spin. That is r²SCAN, a meta-GGA functional, with the D3(BJ) correction for dispersion forces. DFT starts from a learned potential's guess (PET-MAD or PET-OMat) where that lies near the starting structure, and from the starting structure too where the guess goes far. A few collinear magnetic orders are tried wherever a moment survives, and the relaxation keeps the starting symmetry unless such an order lowers it. All this is at 0 K, for perfectly ordered crystals, without zero-point energy, spin–orbit coupling or a Hubbard U. D3 adds an attraction between pairs of atoms, whose strength goes by their elements and their numbers of neighbours. It is used with Becke–Johnson damping and without its three-body term. D4 has one, but its pair terms differ too, since they depend on charges and have other fitted numbers. In the binding between layers, chains or molecules, that difference outweighed the triples in about half of 38 crystals that we compared. For some elements the pairs' strength can change abruptly with the number of neighbours, which put steps of up to 75 meV per atom in the energies of their measured crystals as we scaled the cells. Such steps turned up with Cr, Mn, Fe, Co, Ni, Ge, Mo, Tc, Ru, Pd, In, Sn, W, Re, Tl and Pb, though seldom with some of them."}, "values": {"volume_Å3_per_atom": 13.2, "density_g_per_cm3": 5.83, "formation_energy_eV_per_atom": -3.884, "band_gap_eV": 4.51, "least_direct_gap_eV": 4.51, "magnetic_order": "none"}, "structure": {"cell": {"a": 5.775, "b": 8.07, "c": 5.664}, "sites": [["La", "4c", 0.0437, 0.25, 0.4894], ["Sc", "4a", 0, 0, 0], ["O", "4c", 0.4685, 0.25, 0.5975], ["O", "8d", 0.2042, 0.5518, 0.7042]], "relaxed_in": "r²SCAN+D3", "starting_structure": "a measured one from the Crystallography Open Database", "before_relaxation": {"space_group": "Pnma", "cell": {"a": 5.791, "b": 8.095, "c": 5.68}, "sites": [["La", "4c", 0.0428, 0.25, 0.49], ["Sc", "4a", 0, 0, 0], ["O", "4c", 0.4723, 0.25, 0.5968], ["O", "8d", 0.2042, 0.5521, 0.7073]]}}, "measured": ["Measured at an unlisted temperature: a = 5.791 Å, b = 8.095 Å and c = 5.680 Å (Liferovich and Mitchell, Journal of Solid State Chemistry 177, 2188, 2004; COD 1532823). The relaxed volume is 0.9% smaller. In the measured cell, the relaxed fractional coordinates put every atom within 0.03 Å of its measured place."], "notes_on_the_results": {"notes": ["Relaxed LaScO₃: space group Pnma, 20 atoms in the primitive cell, 13.20 Å³ per atom, 5.83 g/cm³", "Neighbours: La has 8 O at 2.38 to 2.88 Å [2 more O at 3.35 to 3.38 Å]. Sc has 6 O (2 at 2.09, 2 at 2.10 and 2 at 2.11 Å) [ScO₆ octahedron]. O1 has 2 Sc at 2.10 Å (148° apart) and 2 La at 2.38 and 2.53 Å. O2 has 2 Sc at 2.09 and 2.11 Å (149° apart) and 3 La (1 at 2.41, 1 at 2.70 and 1 at 2.88 Å). The shortest La–Sc distance is 3.32 Å and La–La 3.96 Å.", "Formation energy: −3.884 eV per atom, from double hcp La (space group P6_3/mmc), hcp Sc (space group P6_3/mmc, ferromagnetic in r²SCAN+D3, unlike the real metal; the moments lower it by about 40 meV per atom) and O₂ molecules.", "Magnetism: no moments survive from a start with parallel spins.", "Band gap (r²SCAN+D3): 4.51 eV, direct, at Γ."]}, "run_times": {"this_calculation": ["r²SCAN+D3 single point, 2 runs (20 atoms): 11 s (150 k-points) and 16 s (36 k-points, spin-polarised) on 4 vCPUs (AMD EPYC).", "r²SCAN+D3 relaxation (20 atoms, 36 k-points, 5 steps): 17 s on 4 vCPUs (AMD EPYC).", "r²SCAN+D3 single point with band energies (20 atoms, 36 k-points, bands at 72 k-points): 8 s on 16 vCPUs (AMD EPYC).", "r²SCAN+D3 single point with band energies, 2 runs (20 atoms, 36 k-points): 11 s (bands at 19 k-points) and 12 s (bands at 15 k-points) on 4 vCPUs (AMD EPYC).", "s-dftd3, D3 dispersion energies at several volumes (20 atoms): 1 s on 4 vCPUs (Intel Xeon).", "Together these used 6.7 vCPU-minutes."]}}